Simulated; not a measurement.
{"film": "amorphous In–Zn oxide (In:Zn = 1:1)", "defect": "an oxygen vacancy", "series": "Oxygen vacancies in amorphous In–Zn oxide (In:Zn = 1:1), from site to site", "method": "Plane-wave PAW DFT in our DFT code, at the one k-point (¼, ¼, ¼) and at the film's own fixed lattice. r²SCAN found the structures, with the middle of a smooth cutoff at 330 eV in the searches and then at 540 eV. HSE06, DD-PBE0 and HISS are single points at those structures, at 510 eV. DD-PBE0 has 1/ε∞ = 0.248 of exact exchange, by the film's calculated ε∞, and HISS is a double range-separated hybrid. An even number of electrons was relaxed without spin, and then tested for a lower magnetic state in r²SCAN, but in the hybrids only at saddles with a narrow gap. \"HSE06, relaxed\" is no single point, but has each structure converged again in HSE06. At each charge DFT relaxed starting structures about the site, and for a full shell that stayed there a learned potential proposed more. The lowest form at the site was taken, which needn't be the lowest in the cell. Where hops were searched, it then settled, step by step, into any lower minimum that it reaches with its electrons kept, either over less than 0.2 eV or, if that minimum is no hop away, by a way no higher than its lowest hop. Values are for the settled form unless they say otherwise. A vacancy lies at that O site of the perfect film which is left over when all O are matched to those by the least movement, so it can move while trapped electrons stay on some of the same metals. An ionised one often settles at another site, and its main level then includes that move. Annealing, which wasn't done, would let an ionised one find lower sites and the glass close up further about it, and so raise its levels. A formation energy has the Fermi level at the conduction edge, counts O from ½O₂ and H from ½H₂ at rest, and has Kumagai and Oba's correction for a charge's images. A level (q/q′) is the Fermi level at which those charges tie. Levels are counted from the same method's conduction edge in the perfect cell, with its atoms at rest, so a negative one is in the gap and a positive one in the band. That edge is at Γ, from a 2×2×2 mesh. Electrons that spread over more than a quarter of the atoms are the band's, and give no value. Atoms' shares and charges, lengths and harmonic wavenumbers are r²SCAN's. A free energy adds the ideal gas and three modes for each atom that comes or goes, and no other change in the film's vibrations or edges. To see whether the glass itself had relaxed, each full shell's form was undone, with any missing O put back in the best of up to 25 holes. A form one hop away wasn't, and may include such a gain. It's the end of one of the lowest few hops, and others may end lower. In, Ga and Zn count as bonded to O within 2.65, 2.35 and 2.5 Å, and to H within 2.45, 2.2 and 2.25. A bond to O is broken or made if it passes that by 0.15 Å on both sides. Coordinates are in Å from the O, the vacant site, the H or the middle of two H.", "film's_making": "The film is modelled by 7 cubic, periodic and stoichiometric cells of 162 atoms, with no surface and no hydrogen of their own. A learned potential cooled each from a melt, at 10 K/ps from 1,900 to 700 K, at no pressure. 5 more of this film's cells were dropped for beginning to crystallise. r²SCAN relaxed the cells to zero pressure, though a cube keeps a shear stress of about 1 GPa, and aged them: it put a vacancy (neutral, and +2) or a proton at each O, or a hydride beside each metal atom, relaxed, undid that and relaxed again, and kept any form that was over 0.04 eV lower with no O–O or metal–metal bond. A wider search can still find lower ones. A sputtered or ALD film isn't made so, and its structure may differ.", "known_errors": "At 34 sites r²SCAN's search was repeated with twice the effort and another seed. Of their 60 forms, 49 kept their energy within 0.05 eV. Seven came out lower, by up to 0.4 eV (about 30% of r²SCAN's gap), and four higher, by up to 0.75. Forms in five compositions were relaxed again in cells eight times as large, in r²SCAN at the lower cutoff and with no new search. Some bare vacancies then gave their electrons to the band, and fell by 0.4 to 1.5 eV (30% of r²SCAN's gap or more), so the small cell can hold forms that a film wouldn't. They were all three neutral ones whose filled level lay within 0.3 eV of the conduction edge, three of 13 from there to 0.7, and seven of nine at +1 within 0.6, but none of 13 deeper forms. With electrons kept at the defect, 39 levels moved by 0.05 eV (root mean square; 4% of that gap), and 81 formation energies by 0.06, but 20 others, in which more than five atoms move over 0.5 Å, by 0.18 (15%). At the same structures, 16 r²SCAN levels differed in VASP by 0.04 eV, and 40 formation energies by 0.07 (root mean squares; 3 and 5% of the gap). From each method's conduction edge, 29 levels lay on average 0.57 eV higher in r²SCAN than in the RPA with G₀W₀'s edge, and 0.40 higher in HSE06 (19 and 14% of G₀W₀'s gap). DD-PBE0's and HISS's differed from the RPA's by 2 and 5% of it (root mean squares), though their gaps are 17% wider. Where the ionised vacancy barely stays at its site, how far it settles depends on the search. ", "lab_check": "We found no measured thermodynamic level or formation energy of this defect in an amorphous film, so those and their trends with composition are unchecked. In crystalline ZnO, each method makes the vacancy deep, with no stable +1 charge, as is observed. Its filled level's depth there was 32% (1.0 eV) less than its absorption peak's energy in HSE06, which misses our bar of 0.8 eV, and 9 to 11% less in DD-PBE0 and HISS. With no bar set, 53 neutral vacancies' filled levels in amorphous InGaZnO₄ were compared with the mean optical depths of states in two sorts of transistor, which were put down to vacancies only by comparison with DFT. On average HSE06's were 17 and 31% too shallow, DD-PBE0's 36 and 13% too deep, and HISS's within 15%. HSE06's gap of amorphous InGaZnO₄ is 21% under measured ones, and DD-PBE0's and HISS's are 8 to 9% over.", "cell": {"atoms": "In36 Zn36 O90", "side_Å": 12.82, "film's_density_g/cm³": 6.32}, "site": "cell 1, site 87 (In2Zn), an O that was chosen at random, apart from its cell's others", "that_O_in_the_perfect_film": {"its_metals_(and_how_many_O_each_has)": "Zn at 1.91 Å (4 O), In at 1.99 Å (5 O), In at 2.05 Å (6 O)", "Bader_charge_e": -1.27, "electron's_potential_energy_over_the_mean_at_O_eV": 0.58, "atoms_within_3.5_Å_xyz": "O 0.00 0.00 0.00; Zn -0.41 1.86 0.08; In 1.19 -1.29 0.94; In -1.66 -0.66 -1.00; O -0.29 -1.22 -2.52; O -1.80 1.71 -1.39; O -1.67 -2.43 0.57; O -1.21 2.10 1.82; O 1.35 2.75 0.08; O 0.68 -0.56 2.98; O 2.89 -0.11 1.32; Zn 2.91 1.68 0.57; O 2.39 -2.36 -0.60; O -3.43 0.11 0.17; Zn 0.88 0.08 -3.33"}, "cell's_gap_eV": {"r²SCAN": 1.0, "HSE06": 2.09, "DD-PBE0": 2.76, "HISS": 2.97, "HSE06, relaxed": 2.17}, "calculated_static_permittivity_in_the_correction": 14.6, "charges": [{"charge": "+2", "starting_structures": "27, of which 2 went to another place or bonding", "film's_change": {"furthest_move": "O by 0.99 Å", "move_over_0.5_Å": "3 O and 2 Zn", "bonds_broken": "1 In–O and 3 Zn–O", "bonds_made": "2 In–O and 1 Zn–O"}, "atoms_within_3.5_Å_xyz": "In -1.70 -0.59 -0.92; In 1.14 -1.45 1.00; O -0.85 -1.90 0.55; O -0.33 -1.05 -2.43; Zn -0.82 2.64 0.10; O -1.80 1.69 -1.31; O 1.17 2.70 0.01; O -1.18 2.01 1.86; O 2.79 -0.17 1.22; O 0.71 -0.58 2.96; Zn 2.78 1.63 0.45; O 2.31 -2.38 -0.61; O -3.41 0.15 0.24; Zn 0.85 0.17 -3.35", "formation_energy_eV": {"r²SCAN": 2.57, "HSE06": 2.89, "DD-PBE0": 3.5, "HISS": 4.11, "HSE06, relaxed": 2.97}, "of_which_the_images'_correction_in_r²SCAN_eV": 0.34, "a_lower_form_one_hop_away": {"hop": "the vacancy moves", "barrier_in_r²SCAN_eV": 0.36, "formation_energy_eV": {"r²SCAN": 2.52, "HSE06": 2.63, "DD-PBE0": 3.24, "HISS": 3.59, "HSE06, relaxed": 2.69}}}, {"charge": "+1", "starting_structures": "4, of which 2 gave electrons to the conduction band", "trapped_electrons": {"of_the_highest_filled_level": "In with 4 O has 22% (and gains 0.38 e), In with 5 O has 9% (and gains 0.21 e), Zn with 3 O has 5% (and gains 0.11 e)", "closest_of_those_metals": "In–Zn at 3.06 Å, against 3.02 in the perfect film"}, "film's_change": {"furthest_move": "O by 0.51 Å", "move_over_0.5_Å": "1 O", "bonds_broken": "1 In–O"}, "trapped_electrons'_Kohn–Sham_level_eV": {"r²SCAN": -0.38, "HSE06": -0.87, "DD-PBE0": -1.5, "HISS": -1.38, "HSE06, relaxed": -1.0}, "formation_energy_eV": {"r²SCAN": 3.09, "HSE06": 3.21, "DD-PBE0": 3.53, "HISS": 4.11, "HSE06, relaxed": 3.25}, "of_which_the_images'_correction_in_r²SCAN_eV": 0.11}, {"charge": "0", "starting_structures": "27, of which 5 gave electrons to the conduction band", "trapped_electrons": {"of_the_highest_filled_level": "In with 4 O has 18% (and gains 0.60 e), In with 5 O has 9% (and gains 0.39 e), Zn with 3 O has 8% (and gains 0.19 e)", "closest_of_those_metals": "In–Zn at 2.78 Å, against 3.02 in the perfect film"}, "film's_change": {"furthest_move": "O by 0.58 Å", "move_over_0.5_Å": "1 O", "bonds_broken": "1 In–O and 2 Zn–O", "bonds_made": "1 In–O and 1 Zn–O"}, "atoms_within_3.5_Å_xyz": "In 1.05 -1.09 0.75; Zn -0.39 1.70 0.11; In -1.44 -0.69 -0.82; O -0.04 -1.23 -2.38; O -1.71 1.67 -1.35; O 1.30 2.66 0.06; O -1.16 2.05 1.83; O 0.69 -0.41 2.87; O -1.76 -2.46 0.59; O 2.85 -0.09 1.26; O -3.32 0.09 0.22; O 2.37 -2.32 -0.61; Zn 2.94 1.70 0.51", "trapped_electrons'_Kohn–Sham_level_eV": {"r²SCAN": -0.49, "HSE06": -1.07, "DD-PBE0": -1.71, "HISS": -1.58, "HSE06, relaxed": -1.19}, "formation_energy_eV": {"r²SCAN": 2.95, "HSE06": 2.72, "DD-PBE0": 2.74, "HISS": 3.18, "HSE06, relaxed": 2.73}}], "level_(+2/0)_from_the_conduction_edge_eV": {"r²SCAN": 0.19, "HSE06": -0.08, "DD-PBE0": -0.38, "HISS": -0.47, "HSE06, relaxed": -0.12}, "that_level_with_the_lower_forms_one_hop_away_eV": {"r²SCAN": 0.22, "HSE06": 0.04, "DD-PBE0": -0.25, "HISS": -0.2, "HSE06, relaxed": 0.02}, "stable_charge_at_the_conduction_edge,_before_any_hop": {"r²SCAN": "+2", "HSE06": "0", "DD-PBE0": "0", "HISS": "0", "HSE06, relaxed": "0"}, "those_methods_agree_on_it": false, "levels_with_every_charge_at_the_chosen_site_eV": {"(+2/+1)": {"r²SCAN": 0.52, "HSE06": 0.32, "DD-PBE0": 0.03, "HISS": -0.01, "HSE06, relaxed": 0.28}, "(+1/0)": {"r²SCAN": -0.14, "HSE06": -0.49, "DD-PBE0": -0.79, "HISS": -0.92, "HSE06, relaxed": -0.53}}, "correlation_energy_U_there,_the_second_electron's_level_less_the_first's_eV": {"r²SCAN": -0.66, "HSE06": -0.81, "DD-PBE0": -0.82, "HISS": -0.92, "HSE06, relaxed": -0.81}, "notes": ["At charge +1, in r²SCAN, the highest filled level lies over the conduction edge or within 0.6 eV of it, so in a larger cell the band may take its electrons.", "In HSE06 and relaxed HSE06, the other charge is the stable one after that hop."], "note_on_the_runs": "A run of rough relaxations has up to four, with the time of all and the steps of the longest.", "run_times": ["rough r²SCAN relaxations of a search, in our DFT code, 25 runs (161 to 162 atoms): 96 to 713 s each on 8 vCPUs (AMD EPYC, Intel Xeon).", "relaxations with a learned potential, and not DFT, 2 runs (161 atoms): 3 to 4 s each on one shared H100.", "r²SCAN relaxation and single point, in our DFT code, 5 runs (161 to 162 atoms): 204 to 718 s each on 8 vCPUs (AMD EPYC, Intel Xeon).", "single points in HSE06, DD-PBE0, HISS, with the search for lower states, in our DFT code, 4 runs (161 to 162 atoms): 35 to 92 s each on one H200.", "HSE06 relaxation and single point, in our DFT code, 4 runs (161 to 162 atoms): 19 to 48 s each on one H200.", "rough r²SCAN relaxations of a search, in our DFT code (161 atoms): 140 s on 4 vCPUs (AMD EPYC).", "the molecule O₂ in each method, in our DFT code (2 atoms): 44 s on one H200.", "r²SCAN force constants by finite differences, in our DFT code (162 atoms): 279 s on 8 vCPUs (AMD EPYC).", "rough r²SCAN relaxations of a search, in our DFT code (162 atoms): 13 s on one H200.", "r²SCAN relaxation and single point, in our DFT code (162 atoms): 11 s on one H200.", "single points in r²SCAN, HSE06, DD-PBE0, HISS, with the search for lower states, in our DFT code (162 atoms): 113 s on one H200.", "single points in HSE06, with the search for lower states, in our DFT code (162 atoms): 45 s on one H200."]}